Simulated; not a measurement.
{"fragment": "NO", "formula": "NO", "face": "NiSi₂(111)", "about": "Part of a network of reactions for the thermal atomic layer deposition of NiSi2 on itself. The slab was cut from the crystal at rev-vdW-DF2's lattice (a = 5.437 Å), and is 10.9 Å thick, with its lowest 50% of atoms held and Si outermost. In rev-vdW-DF2 it had the lowest surface energy of 18 endings of 9 low-index faces that aren't polar, each in its smallest cell, at chemical potentials midway between those of the film's equilibria with its two neighbouring solids. In rev-vdW-DF2's tests of this slab with Cl, CO and an adatom, a finer k-mesh than the energies' moved an energy of adsorption by up to 0.02 eV (2.5%), a wider cell (where the site was the same) by 0.009 eV (1.1%), and more held layers by 0.01 eV (1.2%), where the percentages are of those energies' mean size.", "method": "Plane-wave PAW DFT. rev-vdW-DF2 made the structures and vibrations, from starts that learned potentials proposed, and r²SCAN+rVV10, optB88-vdW and RPBE are single points on those structures. optB88-vdW is close kin to rev-vdW-DF2, so their agreement shows little, and RPBE has no dispersion, so it binds large fragments too weakly. A star marks what is adsorbed. Each fragment is alone in its cell on a clean face, where a film that grows is crowded and rough. Energies are electronic, with no zero-point energy unless they say so. The slab is Ni36Si72, with its lowest 54 atoms held, in a cell of 1.15 nm² by 25 Å, with a dipole correction. Its k-mesh is 2×2 shifted for structures and 3×3 shifted for energies, which are extrapolated from a Gaussian smearing of 0.2 eV. Each energy had a search for lower electronic states. rev-vdW-DF2's also tested for a magnet, and the other methods have spin only where it found one. Free molecules and solids were relaxed in rev-vdW-DF2 too, in cells and meshes of their own, and each method has one cutoff for them and the slab. Atoms count as bonded within 1.22 times the sum of their covalent radii plus 0.1 Å, and hollows of different stacking aren't told apart. Wavenumbers are with the slab held still, so by the reduced mass the stretch of a bond to one of its atoms is too low, by up to about half where that atom is much the lighter.", "search": "The learned potential PET-MAD relaxed 40 starts, which were made by docking it at random sites. It then tried 16 changes to the lowest. Another learned potential relaxed 48 more starts. DFT relaxed 3 of the proposed structures.", "known_errors": ["Against 9 binding energies of H, O and small molecules on Ru, Rh and Ir, derived from measurements, the mean absolute error was 0.33 eV (29% of the mean size) in rev-vdW-DF2, 0.49 (43%) in r²SCAN+rVV10, 0.33 (29%) in optB88-vdW and 0.29 (25%) in RPBE. In rev-vdW-DF2, all of them were too strong. RPBE's error is mostly that of NH₃ and two alkanes, which it binds too weakly or not at all. In rev-vdW-DF2, 7 differences between them of over 0.2 eV (0.61 on average) were 25% off, and 100% had the right sign. So rev-vdW-DF2 missed our pass mark (0.2 eV and 25%, with differences under 50% off and 85% right in sign). Trends between faces are barely tested. No measured case had a halogen, a precursor or a large ligand, or was on Mo or a compound.", "A random 75 early fragments were searched again, about three times as hard and from another seed. In rev-vdW-DF2 that found a state over 0.1 eV lower (3% of a mean formation energy) in 6 of them, by at most 0.8 eV. The larger ones among them had had about 50 to 65 starts on PET-MAD, where later ones have 112."], "adsorption_energy_eV": {"reaction": "NO(g) → NO*", "unpaired_electrons_in_the_gas": 1, "rev-vdW-DF2": -1.63, "r²SCAN+rVV10": -1.42, "optB88-vdW": -1.77, "RPBE": -0.96, "range": "0.81 eV, 56% of their mean size (0.35 eV without RPBE)", "signs": "agree"}, "formation_energy_eV": {"reaction": "NH3(g) + H2O(g) → NO* + 2.5 H2(g)", "rev-vdW-DF2": 2.58, "r²SCAN+rVV10": 3.04, "optB88-vdW": 2.33, "RPBE": 3.14, "range": "0.81 eV, 29% of their mean size (0.71 eV without RPBE)", "signs": "agree"}, "desorption": {"about": "Whole, by detailed balance with an ideal gas, assuming that every collision sticks with no barrier, on 15 sites a nm². It may react sooner. The adsorbate's atoms vibrate harmonically on a rigid slab, with imaginary modes and those under 50 cm⁻¹ raised to that, which understates the entropy of what is loosely bound.", "°C": [200, 300, 400], "rev-vdW-DF2_zero_point_change_on_adsorbing_eV": 0.06, "free_energy_of_adsorption_at_10_Pa_eV": {"rev-vdW-DF2": [-0.35, -0.09, 0.17], "r²SCAN+rVV10": [-0.14, 0.12, 0.39], "optB88-vdW": [-0.49, -0.22, 0.04], "RPBE": [0.32, 0.59, 0.85]}, "log10_rate_constant_per_s": {"rev-vdW-DF2": [0.4, 3.3, 5.4], "r²SCAN+rVV10": [2.7, 5.2, 7.0], "optB88-vdW": [-1.0, 2.2, 4.4], "RPBE": [7.6, 9.3, 10.4], "range": [8.6, 7.1, 6.0], "range_without_RPBE": [3.7, 3.0, 2.6]}}, "in_rev-vdW-DF2": {"bonded": "N to 2 Si; O to 1 Si", "bonds_to_the_slab_Å": {"N1–Si(s)": [1.84, 1.85], "O2–Si(s)": [1.73]}, "own_bonds_Å": {"N1–O2": 1.46}, "bader_charge_e": -2.13, "bader_charges_e": {"N1": -1.18, "O2": -0.94}, "work_function_eV": {"clean": 4.74, "with_it": 5.1}, "largest_move_of_a_slab_atom_Å": 0.84, "wavenumbers_cm-1": "224 334 440 537 539 718", "poses_and_their_eV_above_it_on_the_structures_mesh": [["N to 2 Si; O to 1 Si", 0.0], ["N to 1 Ni and 2 Si; O to 1 Si", 0.02], ["N to 1 Ni and 1 Si; O to 1 Si", 0.12]], "structure_Å": "N1 0.00 0.00 1.51; O2 0.00 -1.45 1.67; Si(s) 1.35 0.66 0.43; Si(s) -1.37 0.65 0.47; Si(s) -0.03 -2.20 0.11"}, "notes_on_the_results": {"doubts": ["It moves an atom of the slab by 0.84 Å, so it doesn't simply lie on the face as that was cut."]}, "run_times": ["a search for a fragment's poses with the learned potential PET-MAD (110 atoms): 508 s on 16 vCPUs (AMD EPYC).", "relaxations with a learned potential, and not DFT (110 atoms): 8 s on one shared H100.", "rev-vdW-DF2 relaxation of a slab, 4 runs (108 to 110 atoms): 33 to 80 s each on 16 vCPUs (AMD EPYC).", "rev-vdW-DF2 single point on a slab, with a search for lower electronic states, 4 runs (108 to 110 atoms): 17 to 334 s each on 16 vCPUs (AMD EPYC).", "r²SCAN+rVV10 single point on a slab, with a search for lower electronic states, 2 runs (108 to 110 atoms): 135 to 141 s each on 16 vCPUs (AMD EPYC).", "optB88-vdW single point on a slab, with a search for lower electronic states, 2 runs (108 to 110 atoms): 29 to 50 s each on 16 vCPUs (AMD EPYC).", "RPBE single point on a slab, with a search for lower electronic states, 2 runs (108 to 110 atoms): 36 to 72 s each on 16 vCPUs (AMD EPYC).", "rev-vdW-DF2 force constants of an adsorbate by finite differences in the DFT code (110 atoms): 183 s on 16 vCPUs (AMD EPYC)."]}